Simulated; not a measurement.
{"formula": "InTiVCl6", "space_group": "C2/c", "property": "refractive index and optical absorption", "method": {"name": "r²SCAN+U+rVV10 by independent particles, moved to HSE06's gap, without excitons, local fields, phonons or spin–orbit coupling", "program": "dft", "known_error": "We have no test on magnets, and in our tests on 54 other crystals with direct gaps over 1.2 eV, it missed the refractive index measured below the gap by 3% on average."}, "notes": ["In a magnet one shift for all transitions is crude, and those within an ion's own shell, which colour many such crystals, are missing.", "Spin–orbit coupling, which is left out, may change the gap and this spectrum.", "HSE06 can hold up moments and open a false gap in a compound that is really a metal, as many with one d electron or a mixed valence are.", "The onsets share the error of HSE06's gap. In our tests on 44 magnetic insulators of 3d metals, HSE06 missed the measured gap, mostly an edge of absorption, by 0.7 eV on average, and was usually too wide.", "The remaining notes are on the crystal's structure and ground state.", "The crystal's structure is within 0.1 Å of space group P-31c.", "In our tests on five chlorides and bromides, the gap in r²SCAN with a U was up to 1.5 eV too narrow.", "r²SCAN+U+rVV10 can choose the wrong magnetic order, or give one to a crystal that really has none.", "With a U, an order of the d orbitals can distort a crystal far more than it really does."], "values": {"refractive_index_at_long_wavelengths": 1.94, "electronic_permittivity": 3.78, "refractive_index_at_589_nm": 2.13, "refractive_index_at_589_nm_by_polarisation": {"along b": 2.05, "at 26° from c": 2.11, "at 26° from a": 2.22}, "birefringence_at_long_wavelengths": 0.041, "birefringence_at_589_nm": 0.167, "abbe_number": null, "onset_of_direct_absorption_at_1_per_μm_eV": 2.22, "onset_above_band_gap_eV": 0.07, "onset_of_direct_absorption_at_10_per_μm_eV": 2.3, "direct_absorption_at_589_nm_per_μm": 0, "efficiency_of_an_ideal_solar_cell_0.5_μm_thick_by_direct_absorption_percent": 13.3}, "structure": {"cell": {"a": 6.389, "b": 11.056, "c": 13.727, "beta": 90.06}, "sites": [["In", "4a", 0, 0, 0], ["Ti", "4e", 0, 0.3349, 0.25], ["V", "4e", 0, 0.6691, 0.25], ["Cl", "8f", 0.1327, 0.4991, 0.3516], ["Cl", "8f", 0.1787, 0.1869, 0.3513], ["Cl", "8f", 0.1879, 0.1823, 0.8532]], "relaxed_in": "r²SCAN+U+rVV10 (U = 1.4 eV on Ti and 1 eV on V)", "starting_structure": "a calculated one from the Alexandria database"}, "ground_state": {"method": "r²SCAN+U+rVV10", "program": "dft", "energy_above_hull_meV_per_atom": 23, "magnetic_order": "antiferromagnetic"}, "notes_on_the_results": {"notes": ["Every transition is moved up by 0.95 eV, which makes the least direct gap 2.18 eV, as in HSE06. The band gap in HSE06 is 2.15 eV, and without phonons nothing is absorbed between the two.", "The transition across r²SCAN+U+rVV10's least direct gap is forbidden or nearly so: its Kane energy 2|p|²/m is under 0.01 eV. The first transition at that point whose mean Kane energy is 1 eV or more lies 2.75 eV higher.", "The polarisations' onsets lie close together: their spread, from where one reaches 1 per μm to where all do, is 0.03 eV.", "Up to 9 eV, the mean ε₂, smoothed by 0.1 eV, has 7 peaks, of which the lowest in energy and the most prominent are 1.1 at 2.3 eV, 1.4 at 3.5 eV, 4.0 at 7.0 eV and 4.0 at 8.4 eV.", "The mean index doesn't rise from 656 nm to 486, where it is 2.05 and 1.87, so it has no Abbe number.", "Sunlight (AM1.5G) offers 11.4 mA/cm² above the band gap of 2.15 eV, of which a film 500 nm thick on a mirror, with no reflection at its front, absorbs 7.8. With only the radiative loss of a perfect absorber with that gap, a film's efficiency would be 13.3%.", "The remaining notes are on the crystal's structure and ground state.", "The crystal's relaxation began in space group P-31c with 18 atoms in the primitive cell, and didn't keep that symmetry."]}, "run_times": {"this_property": ["HSE06 single point with band energies (36 atoms, 6 k-points, bands at 8 k-points, spin-polarised): 3.1 min on 32 vCPUs (Intel Xeon).", "r²SCAN+U+rVV10 single point with independent-particle optics (36 atoms, 48 k-points, 12-point k-mesh for the optics, 373 bands, k·p interpolation between the k-points, spin-polarised): 5.8 min on 16 vCPUs (Intel Xeon).", "r²SCAN+U+rVV10 single point with independent-particle optics (36 atoms, 48 k-points, 1 k-point for the optics, 95 empty bands, spin-polarised): 3.7 min on 16 vCPUs (Intel Xeon).", "Together these used 4.2 vCPU-hours."]}}